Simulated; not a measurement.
{"formula": "Sr5NbN5", "space_group": "Pbcm", "property": "phonon spectrum", "method": {"name": "harmonic phonons by finite displacements in r²SCAN", "program": "The DFT code for the forces and phonopy 4.13 for the interpolation, with our own scripts for the force constants and sums", "known_error": "In our tests of r²SCAN on insulators without moments, the highest optical frequency at Γ, without any longitudinal shift, was typically 1.3% from the measured one (91 crystals) and the entropy at 298 K 1.2% (62), with nine in ten within about 6 and 4%, but one soft polar mode was 30% too low."}, "notes": ["The force constants are from frozen waves at 8 distinct wavevectors, on a superlattice that is at least 12 Å across.", "The LO–TO splitting is from Born charges and ε∞ found by perturbation theory with r²SCAN.", "The optical frequencies at Γ are without the shift of the longitudinal modes.", "The sums over the modes are given whether or not the crystal survives to each temperature, and leave out anharmonicity and thermal expansion.", "An instability between the calculated wavevectors could be missed, as could a weak one to a uniform strain.", "The Debye temperature is that of a Debye spectrum with the same mean frequency, and can lie far from the usual one, which rests on the sound waves.", "The dispersion's lines are in the reciprocal axes of the conventional cell, and run from Γ up to the wave that doubles the primitive cell. A point with * is interpolated, which is least sure for the lowest branches, and can make a real mode imaginary. At ζ = 0 the longitudinal modes have their shift for that direction. Only the lowest and the highest modes are listed, and … stands for the rest.", "Wavevectors q are in the reciprocal axes of the conventional cell.", "The remaining notes are on the crystal's structure and ground state.", "The gap in r²SCAN is typically 20 to 30% too narrow, by our tests."], "structure": {"cell": {"a": 6.456, "b": 17.898, "c": 7.289}, "sites": [["Sr", "4c", 0.0412, 0.25, 0], ["Sr", "4d", 0.1855, 0.0805, 0.25], ["Sr", "4d", 0.495, 0.735, 0.25], ["Sr", "8e", 0.2913, 0.5753, 0.0065], ["Nb", "4d", 0.2783, 0.4069, 0.25], ["N", "4d", -0.0034, 0.4482, 0.25], ["N", "4d", 0.1423, 0.6761, 0.25], ["N", "4d", 0.4746, 0.489, 0.25], ["N", "8e", 0.352, 0.1539, 0.5317]], "relaxed_in": "r²SCAN", "starting_structure": "a measured one from the Crystallography Open Database"}, "values": {"has_imaginary_modes": false, "highest_frequency_cm-1": 775, "optical_frequencies_at_gamma_cm-1": [33, 48, 49, 53, 54, 70, 70, 84, 86, 89, 90, 92, 94, 95, 98, 98, 100, 100, 100, 102, 106, 107, 112, 113, 113, 118, 120, 120, 121, 128, 129, 129, 131, 132, 134, 135, 136, 137, 140, 142, 143, 146, 148, 148, 149, 150, 154, 160, 162, 164, 164, 169, 173, 174, 176, 176, 177, 182, 183, 184, 185, 189, 190, 194, 197, 200, 204, 215, 216, 218, 223, 228, 233, 242, 248, 253, 257, 259, 261, 275, 282, 291, 308, 312, 314, 314, 320, 326, 328, 328, 334, 335, 338, 339, 339, 363, 363, 366, 368, 372, 384, 389, 390, 396, 397, 398, 414, 418, 419, 432, 437, 443, 449, 568, 569, 595, 596, 610, 611, 612, 615, 625, 637, 645, 685, 767, 768, 772, 774], "highest_longitudinal_frequency_at_gamma_cm-1": 775, "frequencies_at_zone_boundary_cm-1": {"q = (0, 1/2, 0)": [20, 20, 27, 27, 51, 51, 53, 53, 66, 66, 78, 78, 86, 86, 92, 92, 96, 96, 100, 100, 104, 104, 104, 104, 109, 109, 118, 118, 123, 123, 123, 123, 126, 126, 130, 130, 133, 133, 142, 142, 143, 143, 144, 144, 147, 147, 149, 149, 149, 149, 157, 157, 164, 164, 172, 172, 176, 176, 179, 179, 181, 181, 183, 183, 196, 196, 197, 197, 205, 205, 217, 217, 219, 219, 232, 232, 250, 250, 251, 251, 260, 260, 278, 278, 310, 310, 314, 314, 318, 318, 329, 329, 335, 335, 337, 337, 340, 340, 365, 365, 365, 365, 379, 379, 391, 391, 402, 402, 411, 411, 426, 426, 435, 435, 446, 446, 568, 568, 595, 595, 611, 611, 614, 614, 641, 641, 683, 683, 768, 768, 775, 775], "q = (1/2, 0, 0)": [42, 48, 58, 63, 69, 70, 73, 77, 77, 82, 84, 85, 86, 90, 90, 94, 95, 96, 97, 101, 103, 106, 109, 110, 111, 112, 112, 113, 114, 114, 119, 120, 121, 125, 125, 128, 129, 130, 132, 132, 133, 135, 137, 140, 143, 143, 144, 149, 152, 160, 160, 162, 164, 165, 168, 170, 172, 173, 173, 174, 176, 178, 179, 180, 186, 188, 190, 198, 202, 203, 218, 219, 223, 227, 232, 240, 244, 245, 254, 257, 259, 259, 276, 278, 294, 295, 299, 300, 310, 312, 318, 320, 320, 331, 343, 351, 364, 371, 371, 371, 372, 374, 382, 382, 382, 388, 396, 400, 404, 409, 413, 416, 426, 429, 436, 446, 568, 569, 589, 593, 594, 613, 627, 652, 661, 666, 684, 693, 767, 768, 768, 768], "q = (1/2, 1/2, 0)": [49, 49, 56, 56, 66, 66, 76, 76, 83, 83, 86, 86, 90, 90, 90, 90, 96, 96, 97, 97, 105, 105, 109, 109, 109, 109, 112, 112, 117, 117, 119, 119, 121, 121, 125, 125, 130, 130, 132, 132, 133, 133, 142, 142, 146, 146, 146, 146, 152, 152, 161, 161, 166, 166, 169, 169, 173, 173, 173, 173, 178, 178, 180, 180, 189, 189, 191, 191, 201, 201, 220, 220, 224, 224, 236, 236, 245, 245, 256, 256, 259, 259, 276, 276, 294, 294, 299, 299, 316, 316, 318, 318, 320, 320, 353, 353, 362, 362, 368, 368, 376, 376, 384, 384, 393, 393, 396, 396, 399, 399, 414, 414, 431, 431, 440, 440, 569, 569, 593, 593, 598, 598, 642, 642, 664, 664, 689, 689, 767, 767, 768, 768], "q = (0, 0, 1/2)": [63, 63, 64, 64, 68, 68, 74, 74, 80, 80, 80, 80, 83, 83, 91, 91, 92, 92, 94, 94, 103, 103, 106, 106, 112, 112, 118, 118, 121, 121, 122, 122, 128, 128, 130, 130, 133, 133, 135, 135, 137, 137, 145, 145, 152, 152, 152, 152, 156, 156, 156, 156, 161, 161, 168, 168, 176, 176, 184, 184, 184, 184, 189, 189, 192, 192, 198, 198, 204, 204, 206, 206, 231, 231, 232, 232, 236, 236, 237, 237, 276, 276, 276, 276, 299, 299, 300, 300, 321, 321, 322, 322, 342, 342, 343, 343, 347, 347, 355, 355, 376, 376, 381, 381, 392, 392, 395, 395, 417, 417, 423, 423, 424, 424, 439, 439, 589, 589, 611, 611, 612, 612, 616, 616, 645, 645, 657, 657, 769, 769, 770, 770], "q = (1/2, 1/2, 1/2)": [63, 63, 63, 63, 80, 80, 80, 80, 92, 92, 92, 92, 95, 95, 95, 95, 101, 101, 101, 101, 104, 104, 104, 104, 110, 110, 110, 110, 116, 116, 116, 116, 129, 129, 129, 129, 132, 132, 132, 132, 147, 147, 147, 147, 153, 153, 153, 153, 162, 162, 162, 162, 165, 165, 165, 165, 169, 169, 169, 169, 179, 179, 179, 179, 188, 188, 188, 188, 195, 195, 195, 195, 234, 234, 234, 234, 242, 242, 242, 242, 275, 275, 275, 275, 294, 294, 294, 294, 321, 321, 321, 321, 344, 344, 344, 344, 359, 359, 359, 359, 380, 380, 380, 380, 390, 390, 390, 390, 410, 410, 410, 410, 426, 426, 426, 426, 589, 589, 589, 589, 621, 621, 621, 621, 674, 674, 674, 674, 766, 766, 766, 766], "q = (1/2, 0, 1/2)": [64, 64, 66, 66, 74, 74, 82, 82, 90, 90, 93, 93, 96, 96, 96, 96, 98, 98, 101, 101, 103, 103, 104, 104, 111, 111, 114, 114, 116, 116, 122, 122, 126, 126, 128, 128, 129, 129, 137, 137, 144, 144, 146, 146, 150, 150, 155, 155, 162, 162, 163, 163, 164, 164, 168, 168, 168, 168, 171, 171, 177, 177, 179, 179, 182, 182, 190, 190, 195, 195, 197, 197, 234, 234, 235, 235, 240, 240, 245, 245, 268, 268, 281, 281, 293, 293, 295, 295, 317, 317, 328, 328, 343, 343, 347, 347, 348, 348, 365, 365, 378, 378, 380, 380, 390, 390, 392, 392, 406, 406, 414, 414, 423, 423, 428, 428, 585, 585, 593, 593, 617, 617, 625, 625, 674, 674, 675, 675, 766, 766, 766, 766], "q = (0, 1/2, 1/2)": [65, 65, 65, 65, 67, 67, 67, 67, 80, 80, 80, 80, 89, 89, 89, 89, 96, 96, 96, 96, 106, 106, 106, 106, 114, 114, 114, 114, 118, 118, 118, 118, 129, 129, 129, 129, 134, 134, 134, 134, 141, 141, 141, 141, 152, 152, 152, 152, 158, 158, 158, 158, 165, 165, 165, 165, 178, 178, 178, 178, 185, 185, 185, 185, 198, 198, 198, 198, 204, 204, 204, 204, 231, 231, 231, 231, 237, 237, 237, 237, 276, 276, 276, 276, 299, 299, 299, 299, 322, 322, 322, 322, 341, 341, 341, 341, 352, 352, 352, 352, 378, 378, 378, 378, 393, 393, 393, 393, 422, 422, 422, 422, 430, 430, 430, 430, 600, 600, 600, 600, 612, 612, 612, 612, 652, 652, 652, 652, 770, 770, 770, 770]}, "dispersion_cm-1": {"(ζ, 0, 0)": {"ζ = 0": [0, 0, 0, 33, 48, 49, 53, 54, 70, 70, 84, 86, 89, 90, 92, 94, 95, 98, 98, "…", 694, 767, 769, 772, 774], "ζ = 1/4*": [29, 34, 58, 59, 60, 66, 68, 71, 72, 79, 82, 83, 83, 84, 90, 92, "…", 695, 768, 768, 770, 770], "ζ = 1/2": [42, 48, 58, 63, 69, 70, 73, 77, 77, 82, 84, 85, 86, 90, 90, "…", 693, 767, 768, 768, 768]}, "(0, ζ, 0)": {"ζ = 0": [0, 0, 0, 33, 48, 49, 53, 54, 70, 70, 84, 86, 89, 90, 92, 95, 98, 98, 99, "…", 685, 767, 769, 774, 775], "ζ = 1/4*": [10, 14, 26, 29, 39, 50, 54, 61, 69, 73, 75, 84, 86, 88, 90, "…", 684, 767, 768, 774, 775], "ζ = 1/2": [20, 20, 27, 27, 51, 51, 53, 53, 66, 66, 78, 78, 86, 86, 92, 92, 96, 96, 101, 101, 104, 104, 104, 104, 109, 109, 118, 118, 123, 123, 123, 123, "…", 614, 614, 641, 641, 683, 683, 768, 768, 775, 775]}, "(0, 0, ζ)": {"ζ = 0": [0, 0, 0, 33, 48, 49, 53, 54, 70, 71, 84, 86, 89, 90, 92, 94, 96, "…", 685, 767, 769, 772, 774], "ζ = 1/4*": [33, 33, 46, 57, 59, 60, 62, 65, 74, 75, 85, 85, 87, 88, 92, "…", 677, 768, 769, 771, 773], "ζ = 1/2": [63, 63, 64, 64, 68, 68, 74, 74, 80, 80, 80, 80, 83, 83, 91, 91, 92, 92, 95, 95, 103, 103, 106, 106, 112, 112, 119, 119, 121, 121, "…", 616, 616, 645, 645, 657, 657, 769, 769, 770, 770]}}, "density_of_states": {"bin_width_cm-1": 40, "percent_of_modes": [1, 6, 17, 15, 14, 5, 5, 5, 7, 7, 6, 1, 0, 0, 3, 3, 3, 1, 0, 3]}, "mean_frequency_cm-1": 263, "mean_frequency_by_element_cm-1": {"Sr": 134, "Nb": 262, "N": 393}, "debye_temperature_of_the_mean_frequency_K": 505, "widest_gap_cm-1": 111, "branch_groups": [{"branches": 116, "range_cm-1": [0, 457], "kinetic_energy_percent": {"Sr": 52, "N": 40}}, {"branches": 12, "range_cm-1": [568, 695], "kinetic_energy_percent": {"N": 84, "Nb": 16}}, {"branches": 4, "range_cm-1": [766, 775], "kinetic_energy_percent": {"N": 99}}], "zero_point_energy_meV_per_atom": 48.9, "vibrational_free_energy_meV_per_atom": {"50 K": 49, "100 K": 46, "200 K": 31, "298 K": 8, "600 K": -103, "1000 K": -308}, "vibrational_entropy_J_per_K_mol_atoms": {"50 K": 2.4, "100 K": 8.3, "200 K": 18.9, "298 K": 26.9, "600 K": 42.8, "1000 K": 55.1}, "isochoric_heat_capacity_J_per_K_mol_atoms": {"50 K": 5.3, "100 K": 11.9, "200 K": 18.4, "298 K": 21.2, "600 K": 23.8, "1000 K": 24.5}, "isochoric_specific_heat_at_298_K_J_per_g_K": 0.388, "mean_on_site_force_constant_N_per_m": {"Sr": 107, "Nb": 551, "N": 152}, "rms_displacement_along_one_axis_at_298_K_Å": {"Sr": 0.089, "Nb": 0.067, "N": 0.099}, "rms_displacement_along_one_axis_at_0_K_Å": {"Sr": 0.041, "Nb": 0.033, "N": 0.063}, "rms_displacement_by_axis_at_298_K_Å": {"Sr": {"a": 0.087, "b": 0.091, "c": 0.089}, "Nb": {"a": 0.07, "b": 0.066, "c": 0.067}, "N": {"a": 0.096, "b": 0.102, "c": 0.099}}}, "ground_state": {"method": "r²SCAN", "program": "dft", "energy_above_hull_meV_per_atom": 0, "magnetic_order": "none"}, "notes_on_the_results": {"notes": ["The zone's boundary is listed only where a wave doubles the cell. The softest mode there has 73% of its kinetic energy on Sr, 15% on Nb and 12% on N, and moves the atoms mostly along a. N moves furthest."]}, "run_times": {"this_property": ["r²SCAN single point, 169 runs: from 48 s (44 atoms, 64 k-points) to 4.2 min (88 atoms, 32 k-points) on 16 vCPUs, summing to 5.3 h.", "r²SCAN DFPT permittivity and Born charges with their ground state (44 atoms, 18 k-points, further k-points of its own for the field's response): 4.9 min on 4 vCPUs (AMD EPYC 9R45).", "phonopy, phonon spectrum and thermal properties from given force constants (44 atoms): 8 s on 4 vCPUs (AMD EPYC).", "phonopy, phonon density of states from given force constants (44 atoms): 3 s on 4 vCPUs (AMD EPYC).", "phonopy, phonon dispersion from given force constants (44 atoms): 2 s on 4 vCPUs (AMD EPYC).", "Together these used 86 vCPU-hours."]}}